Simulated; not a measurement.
{"material": "amorphous SiO₂/largely crystalline HfO₂ with an oxide layer of 75% P and 25% Ge", "family": "dipole layers between amorphous silica and largely crystalline hafnia", "design": {"dopant": "P", "codopant": "Ge", "share": 25}, "added_cations_1e14_per_cm2": {"Ge": 1.81, "P": 5.44}, "method": "Learned potentials made this structure. NEP89 quenched the two films, and PET-MAD relaxed them, and then, with every mass set to 25 u, melted the middle of the stack at 5000 K, held it at 3200 K for 4.5 ps, cooled it to 1400 K in 9 ps and then to 100 K, and relaxed it. r²SCAN at 500 eV (PAW, Γ point, dipole correction) then relaxed it for up to 12 steps, towards 0.12 eV/Å. Atoms tagged 0 stayed where the potentials put them, and those tagged 2 moved as one body. The undoped stacks' and crystalline oxides' values were calculated beforehand in the DFT code, with the same PAW files. A threshold shift is the vacuum step of a blank, which is the same stack with a layer of HfO₂, less this stack's. In trials with P alone, no chain of bonds joined the silica to the hafnia in 3 of 16 cells. The shift of such a cell is that of two separate faces with the oxide between them, and not of a bonded gate stack.", "check_against_measurements": "This method missed its check: for six elements, differences between mean shifts were 0.32 V off, where 0.25 was allowed and predicting no change gives 0.44. That supports a large change's direction, and not its size. The other quantities are unchecked. No measured shift was compared for Ge. No measured shift was compared for P.", "limits": "There is no silicon channel, gate metal or fixed charge, and the layer was put at the interface by hand. The potentials have no explicit long-range electrostatics. PET-MAD's energies favour large dipoles more than r²SCAN's do, so it probably exaggerates differences between layers. The slab's free faces can set its gap. The melt's height is fixed by an assumed volume for each oxide, which the added thickness mostly repeats.", "note": "This is one small glass. Its step scatters from glass to glass by 0.6 to 1.2 V, depending on the layer, so only the mean of many is a prediction. A state's shares are as the DFT code divides it among the atoms, and another division would give other shares.", "zero_of_the_shifts": "The blank only adds HfO₂ to HfO₂, which should shift nothing, yet its vacuum step lies 0.26 ± 0.05 V from that of the stack with no layer, for an unknown cause. So the zero of these shifts is unsure by about that much, and those from the blank were mostly more negative than the measured ones. This layer's mean shift is negative from the blank and positive from the stack with no layer, so the calculation doesn't show which way it moves a threshold.", "threshold_shift_of_all_cells_V": {"mean": -0.185, "standard_error": 0.107, "cells": 119, "mean_from_the_stack_with_no_layer": 0.08}, "r2SCAN": {"vacuum_step_hafnia_less_silica_eV": -0.962, "slab_gap_eV": 3.809, "highest_filled_state_shares": {"O": 0.95, "Si": 0.0, "Hf": 0.04, "P": 0.01, "Ge": 0.0}, "lowest_empty_state_shares": {"O": 0.31, "Si": 0.0, "Hf": 0.03, "P": 0.02, "Ge": 0.63}, "threshold_shift_V": 0.078, "largest_force_left_eV_per_angstrom": 5.2, "dopants": {"Ge": {"effective_coordination_number": 2.67, "oxygen_bond_angstrom": 1.76, "share_of_its_oxygens_on_Si": 0.0, "share_of_its_oxygens_on_Hf": 0.5}, "P": {"effective_coordination_number": 3.89, "oxygen_bond_angstrom": 1.545, "share_of_its_oxygens_on_Si": 0.09, "share_of_its_oxygens_on_Hf": 0.7}}, "Si_O_Si_bridges": 47, "oxygens_on_one_Si": 2, "O_O_bonds": 1}, "structure_from_the_learned_potentials": {"cell_angstrom": [10.5, 10.5, 30.0], "elements": "O Si O O O O Si O O O Si O O Si O O Si Si Si O O Si O O O Si Si O Si O O O Si O O Si Si O O Si O Si O Si O O O O Si Si O O Si O O Si O O Si O O O O O O O Si O O O Si O O O Hf O O O O O Hf O O Hf O O Hf O O O Hf O O O Hf O O O Hf O Hf O O O O O O O O O O O Hf O O Hf Hf Hf O O Hf O O Hf Hf Hf Hf Hf Hf Hf O O O Hf Hf Hf O O O O O O Hf O O O P Ge O O P O O P P O P O O O O Ge O O O O O O P O O", "tags": "010010001011001101110100101100110100100110001000000100100001011101101111112212221112112212212112212111222112122222112122222121222111111121111212111111111111111111111111111", "positions_angstrom": [[7.891, 5.193, 6.338], [9.247, 2.051, 10.537], [6.822, 0.282, 8.067], [1.609, 0.13, 8.018], [1.954, 1.505, 10.25], [0.536, 1.276, 5.896], [8.693, 3.921, 7.002], [8.406, 7.182, 8.039], [3.432, 8.826, 11.97], [0.491, 7.145, 7.931], [8.844, 4.774, 10.075], [7.81, 1.844, 9.866], [2.058, 3.404, 5.388], [9.74, 7.282, 8.978], [9.691, 6.144, 10.127], [7.13, 8.93, 9.9], [4.563, 2.6, 8.276], [2.469, 7.61, 11.498], [3.46, 4.853, 11.482], [7.329, 4.976, 10.521], [5.439, 8.671, 7.771], [10.179, 8.776, 11.405], [3.94, 5.146, 5.249], [1.858, 6.798, 5.658], [3.161, 5.019, 9.873], [4.308, 0.776, 5.948], [6.068, 5.882, 10.916], [0.883, 7.772, 11.809], [6.03, 9.64, 8.921], [7.02, 7.79, 5.865], [6.023, 9.597, 12.17], [3.945, 0.908, 11.929], [7.302, 1.797, 8.334], [9.973, 8.669, 9.792], [4.41, 7.724, 5.503], [0.564, 7.515, 6.335], [7.133, 8.617, 11.505], [9.622, 7.086, 5.707], [4.414, 2.258, 5.199], [3.239, 2.056, 11.048], [9.12, 1.306, 11.983], [1.221, 1.483, 8.82], [6.127, 2.892, 8.374], [3.434, 6.524, 5.985], [5.064, 4.94, 11.756], [3.928, 3.719, 7.322], [5.436, 10.142, 5.59], [4.317, 1.161, 7.539], [8.194, 6.815, 6.458], [3.628, 3.622, 5.733], [8.135, 2.38, 7.05], [2.83, 6.174, 12.191], [0.884, 2.815, 6.317], [3.536, 6.479, 7.595], [10.181, 1.472, 9.341], [1.424, 10.497, 6.396], [8.848, 4.271, 8.562], [2.868, 0.084, 5.66], [5.616, 8.594, 6.154], [9.561, 3.598, 10.912], [0.703, 9.109, 6.077], [6.632, 7.106, 11.795], [2.951, 3.394, 11.927], [4.811, 10.028, 9.924], [10.112, 3.799, 6.228], [4.172, 2.528, 9.815], [3.684, 6.396, 9.178], [1.507, 2.741, 7.833], [5.26, 6.489, 9.628], [8.679, 8.677, 12.038], [4.545, 9.95, 11.561], [2.772, 7.537, 9.888], [1.469, 5.631, 19.343], [4.24, 9.499, 14.702], [10.122, 0.647, 23.272], [8.375, 10.031, 22.985], [1.674, 10.131, 15.278], [6.623, 9.709, 24.796], [8.373, 7.307, 22.793], [8.37, 2.058, 22.785], [6.633, 5.203, 19.139], [8.139, 4.054, 20.027], [3.477, 3.94, 17.72], [4.872, 8.562, 24.374], [3.826, 9.931, 17.27], [10.315, 6.622, 17.602], [1.371, 8.563, 24.377], [1.371, 4.785, 22.987], [6.069, 1.061, 14.27], [4.871, 10.032, 22.982], [8.371, 3.309, 24.371], [7.038, 3.625, 17.694], [8.372, 4.782, 22.985], [7.188, 1.431, 16.487], [2.968, 8.659, 15.931], [3.123, 2.016, 24.741], [3.126, 7.268, 24.75], [4.818, 6.212, 19.376], [6.622, 5.896, 23.276], [10.096, 0.937, 21.208], [9.954, 5.019, 19.272], [0.87, 1.274, 18.762], [4.87, 4.784, 22.986], [6.618, 7.268, 24.744], [6.621, 2.017, 24.739], [2.877, 0.669, 21.046], [10.432, 3.41, 20.473], [4.868, 7.309, 22.79], [3.017, 8.331, 20.192], [4.87, 2.058, 22.785], [10.118, 2.015, 24.744], [1.371, 10.033, 22.984], [3.121, 0.647, 23.27], [1.368, 7.311, 22.795], [3.021, 6.002, 21.29], [8.547, 2.203, 20.675], [8.373, 8.561, 24.376], [4.863, 1.815, 20.419], [3.12, 9.709, 24.797], [1.368, 2.06, 22.787], [4.87, 3.309, 24.371], [10.123, 9.708, 24.8], [10.119, 7.266, 24.753], [1.371, 7.223, 20.652], [10.121, 5.899, 23.279], [1.32, 2.034, 20.719], [1.37, 3.311, 24.373], [6.624, 0.646, 23.269], [3.12, 5.899, 23.278], [5.372, 0.03, 15.874], [9.62, 0.154, 14.113], [4.804, 10.128, 19.975], [6.702, 1.359, 21.156], [8.508, 7.621, 20.724], [3.423, 4.833, 19.689], [5.26, 7.98, 20.487], [6.621, 4.457, 24.799], [10.316, 8.458, 20.405], [10.087, 6.022, 21.157], [6.663, 6.279, 21.096], [6.995, 8.853, 20.892], [10.121, 4.456, 24.801], [3.07, 10.029, 19.152], [3.12, 4.457, 24.801], [1.923, 2.248, 16.734], [1.57, 8.553, 17.784], [5.811, 7.621, 17.154], [0.04, 10.308, 15.624], [6.56, 6.298, 17.234], [10.456, 3.475, 17.769], [10.338, 0.817, 12.877], [0.358, 10.158, 11.945], [5.894, 1.525, 18.564], [0.503, 7.756, 16.935], [7.125, 2.113, 17.907], [4.374, 7.332, 16.635], [0.548, 2.116, 17.518], [10.164, 1.292, 16.545], [6.395, 8.768, 16.269], [1.322, 7.376, 15.682], [5.829, 8.272, 18.552], [6.947, 2.454, 14.792], [9.923, 8.869, 16.465], [4.339, 1.966, 16.289], [3.407, 1.652, 18.658], [2.958, 3.202, 20.752], [0.846, 1.829, 13.16], [5.294, 3.751, 19.936], [3.402, 2.479, 17.345], [8.355, 1.656, 18.717], [8.387, 6.378, 19.156]]}, "structure_after_r2SCAN": {"cell_angstrom": [10.5, 10.5, 30.0], "elements": "O Si O O O O Si O O O Si O O Si O O Si Si Si O O Si O O O Si Si O Si O O O Si O O Si Si O O Si O Si O Si O O O O Si Si O O Si O O Si O O Si O O O O O O O Si O O O Si O O O Hf O O O O O Hf O O Hf O O Hf O O O Hf O O O Hf O O O Hf O Hf O O O O O O O O O O O Hf O O Hf Hf Hf O O Hf O O Hf Hf Hf Hf Hf Hf Hf O O O Hf Hf Hf O O O O O O Hf O O O P Ge O O P O O P P O P O O O O Ge O O O O O O P O O", "tags": "010010001011001101110100101100110100100110001000000100100001011101101111112212221112112212212112212111222112122222112122222121222111111121111212111111111111111111111111111", "positions_angstrom": [[7.891, 5.193, 6.338], [9.235, 2.075, 10.524], [6.822, 0.282, 8.067], [1.609, 0.13, 8.018], [1.972, 1.506, 10.251], [0.536, 1.276, 5.896], [8.693, 3.921, 7.002], [8.406, 7.182, 8.039], [3.472, 8.808, 11.956], [0.491, 7.145, 7.931], [8.85, 4.794, 10.067], [7.797, 1.847, 9.873], [2.058, 3.404, 5.388], [9.74, 7.282, 8.978], [9.73, 6.145, 10.124], [7.124, 8.915, 9.894], [4.563, 2.6, 8.276], [2.487, 7.614, 11.465], [3.455, 4.845, 11.467], [7.339, 5.044, 10.501], [5.439, 8.671, 7.771], [10.177, 8.756, 11.403], [3.94, 5.146, 5.249], [1.858, 6.798, 5.658], [3.129, 5.022, 9.868], [4.308, 0.776, 5.948], [6.052, 5.902, 10.91], [0.903, 7.775, 11.813], [6.03, 9.64, 8.921], [7.02, 7.79, 5.865], [6.057, 9.667, 12.158], [3.965, 0.916, 11.94], [7.302, 1.797, 8.334], [9.975, 8.674, 9.796], [4.41, 7.724, 5.503], [0.564, 7.515, 6.335], [7.123, 8.619, 11.497], [9.622, 7.086, 5.707], [4.414, 2.258, 5.199], [3.255, 2.065, 11.044], [9.132, 1.295, 11.978], [1.221, 1.483, 8.82], [6.127, 2.892, 8.374], [3.434, 6.524, 5.985], [5.066, 4.908, 11.717], [3.928, 3.719, 7.322], [5.436, 10.142, 5.59], [4.317, 1.161, 7.539], [8.194, 6.815, 6.458], [3.628, 3.622, 5.733], [8.135, 2.38, 7.05], [2.862, 6.19, 12.181], [0.884, 2.815, 6.317], [3.536, 6.479, 7.595], [10.185, 1.488, 9.355], [1.424, 10.497, 6.396], [8.848, 4.271, 8.562], [2.868, 0.084, 5.66], [5.616, 8.594, 6.154], [9.532, 3.615, 10.931], [0.703, 9.109, 6.077], [6.559, 7.135, 11.819], [2.933, 3.394, 11.93], [4.799, 10.031, 9.913], [10.112, 3.799, 6.228], [4.187, 2.549, 9.824], [3.666, 6.39, 9.168], [1.507, 2.741, 7.833], [5.236, 6.484, 9.623], [8.673, 8.674, 12.033], [4.559, 9.957, 11.544], [2.76, 7.547, 9.866], [1.785, 5.602, 19.489], [4.521, 9.599, 14.624], [10.503, 0.564, 23.345], [8.756, 9.948, 23.058], [1.749, 9.98, 15.031], [7.004, 9.626, 24.87], [8.754, 7.224, 22.866], [8.751, 1.974, 22.859], [6.988, 5.177, 19.135], [8.535, 3.968, 20.074], [3.534, 3.906, 17.798], [5.252, 8.478, 24.447], [3.816, 10.092, 17.068], [10.687, 6.474, 17.573], [1.752, 8.48, 24.451], [1.752, 4.701, 23.061], [6.476, 1.187, 14.277], [5.252, 9.949, 23.055], [8.752, 3.225, 24.445], [7.323, 3.566, 17.771], [8.753, 4.699, 23.058], [7.502, 1.406, 16.56], [3.19, 8.685, 15.718], [3.504, 1.933, 24.814], [3.507, 7.184, 24.823], [5.087, 6.101, 19.298], [7.003, 5.813, 23.349], [10.481, 0.864, 21.242], [10.313, 4.954, 19.335], [1.239, 0.944, 18.816], [5.25, 4.7, 23.059], [6.999, 7.185, 24.818], [7.002, 1.933, 24.812], [3.51, 0.441, 21.011], [10.87, 3.334, 20.578], [5.249, 7.225, 22.863], [3.112, 8.351, 20.027], [5.25, 1.974, 22.858], [10.499, 1.932, 24.817], [1.752, 9.95, 23.058], [3.502, 0.564, 23.343], [1.749, 7.227, 22.868], [3.558, 6.102, 21.294], [8.889, 2.126, 20.754], [8.754, 8.477, 24.449], [5.247, 1.981, 20.503], [3.501, 9.626, 24.871], [1.749, 1.977, 22.861], [5.251, 3.225, 24.444], [10.504, 9.624, 24.874], [10.5, 7.182, 24.827], [1.65, 7.217, 20.77], [10.502, 5.815, 23.352], [1.661, 1.972, 20.78], [1.751, 3.227, 24.447], [7.004, 0.562, 23.343], [3.501, 5.815, 23.351], [5.562, 0.276, 15.76], [9.614, 0.115, 14.123], [4.534, 10.425, 20.303], [7.049, 1.349, 21.185], [8.807, 7.563, 20.795], [3.713, 4.799, 19.716], [5.389, 7.558, 20.697], [7.002, 4.373, 24.872], [10.596, 8.45, 20.5], [10.398, 5.984, 21.197], [6.873, 6.052, 21.092], [7.122, 8.569, 20.86], [10.502, 4.372, 24.874], [2.951, 9.93, 18.773], [3.5, 4.373, 24.874], [2.178, 2.032, 16.764], [1.715, 8.613, 17.622], [5.819, 7.984, 17.468], [0.156, 10.102, 15.533], [6.796, 6.831, 17.708], [10.803, 3.182, 17.962], [10.362, 0.816, 12.84], [0.37, 10.152, 11.928], [6.157, 1.461, 18.634], [0.76, 7.614, 16.816], [7.405, 2.037, 17.974], [4.549, 7.494, 16.691], [0.834, 1.839, 17.572], [10.438, 1.019, 16.647], [6.478, 9.138, 16.65], [1.653, 7.231, 15.631], [5.32, 8.673, 18.838], [7.62, 2.332, 14.785], [10.081, 8.615, 16.331], [4.604, 2.09, 16.347], [3.636, 1.608, 18.708], [3.319, 3.119, 20.82], [0.845, 1.843, 13.147], [5.608, 3.788, 19.934], [3.593, 2.448, 17.407], [8.624, 1.587, 18.796], [8.769, 6.274, 19.236]]}, "run_times": ["melt and quench of 2 cells with the learned potential PET-MAD, 64 runs (171 atoms): 2,592 to 8,457 s each on 4 vCPUs (AMD EPYC, Intel Xeon).", "r²SCAN relaxation, 127 runs (171 atoms): 116 to 1,870 s each on 16 vCPUs (AMD EPYC, Intel Xeon).", "HSE06 single point, 4 runs (171 atoms): 499 to 594 s each on 16 vCPUs (AMD EPYC)."]}